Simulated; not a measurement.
{"formula": "Ba2Sr3Bi3", "space_group": "P6_3/mcm", "property": "plasma frequency and Fermi velocity", "method": {"name": "r²SCAN+rVV10", "program": "The DFT code and BoltzTraP2 26.3.1", "known_error": "In our tests on 28 metals, its plasma frequencies missed the measured ones by 13% in the median and were mostly too high, most of all in the magnets Fe and FeSn, at 1.7 and 2.6 times the measured."}, "notes": ["BoltzTraP2 interpolated the bands from 189 irreducible k-points. The sums over the Fermi surface are at 300 K, without spin–orbit coupling. The plasma frequency is Drude's, unscreened. All electrons are taken to have one mean free path λ, which isn't calculated. Correlations that make electrons heavier are left out.", "These are the figures of the magnetic order that is given, and can change much with that order."], "caution": "Some of these results are doubtful; see the notes after them.", "values": {"plasma_frequency_eV": 0.82, "rms_fermi_velocity_1e5_m_per_s": 2.78, "resistivity_times_mean_free_path_1e-16_ohm_m2": 211, "lowest_plasma_frequency_eV": 0.49, "highest_plasma_frequency_eV": 1.24, "resistivity_times_mean_free_path_along_best_axis_1e-16_ohm_m2": 98.1, "resistivity_times_mean_free_path_along_worst_axis_1e-16_ohm_m2": 493, "spin_polarisation_of_current_percent": -12}, "structure": {"cell": {"a": 9.885, "c": 7.716}, "sites": [["Ba", "4d", "1/3", "2/3", 0], ["Sr", "6g", 0.2523, 0, 0.25], ["Bi", "6g", 0.6147, 0, 0.25]], "relaxed_in": "r²SCAN+rVV10", "starting_structure": "a calculated one, made by putting other elements into a structure from the Materials Project or the Crystallography Open Database and relaxing it with the learned potential PET-OMat"}, "ground_state": {"method": "r²SCAN+rVV10", "program": "dft", "energy_above_hull_meV_per_atom": 17, "magnetic_order": "ferromagnetic", "kind_of_order_is_decided_in_this_method": false}, "notes_on_the_results": {"notes": ["The plasma frequency is 0.49 eV in the ab plane and 1.24 along c, with a root mean square of 0.82.", "The resistivity times λ is 493 × 10⁻¹⁶ Ω m² in the ab plane and 98.1 along c, with a harmonic mean of 211.", "The mean plasma frequency is 0.55 eV for the majority spin and 0.62 eV for the minority spin, which add in squares. In these sums the two spins have 0.06 and 0.07 states per eV and atom, with root-mean-square velocities of 2.71 and 2.83 × 10⁵ m/s. With one relaxation time, the current's spin polarisation is 12%, in favour of the minority spin.", "In this method it has few carriers, whose number rests on a slight overlap of the bands, so these figures are only rough.", "The remaining notes are on the crystal's structure and ground state.", "The magnetic order is undecided, since a rougher run with opposed spins, which are slight within the atomic spheres, ended near or below parallel spins and wasn't followed up. DFT often gives a metal weak moments that the real one lacks, so this one's may not be real."]}, "run_times": {"this_property": ["r²SCAN+rVV10 single point with band energies, 7 runs (16 atoms, 175 k-points, spin-polarised): from 25 s (bands at 20 k-points) to 1.8 min (bands at 320 k-points) on 16 vCPUs (AMD EPYC), summing to 8.1 min.", "BoltzTraP2, band interpolation and Boltzmann transport, 4 runs (16 atoms, 8 bands): from 2 s (98 irreducible k-points) to 4 s (189 irreducible k-points) on 4 vCPUs (AMD EPYC), summing to 13 s.", "Together these used 2.2 vCPU-hours."]}}